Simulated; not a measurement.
{"formula": "YZrB4", "space_group": "P6/mmm", "property": "relaxed structure and formation energy", "method": {"name": "r²SCAN", "program": "dft", "known_error": "On alloys and other crystals with few anions or none in our tests, it missed measured formation enthalpies by 0.05 eV per atom and volumes by 1.5% on average. Its competing phases and elements may have used one too. Put on one zero, their energies agreed within 0.13 meV per atom in nine of ten, but about one magnetic run in fifty ended in another state."}, "notes": ["A learned potential took the relaxation's first steps, and DFT finished it. No distortion of lower symmetry was looked for, except any that an order of spins or orbitals brings, so the crystal may be unstable against one.", "The hull is built from a list of measured and predicted phases of these elements, in the same method. Most of those were relaxed by a learned potential and then loosely by DFT, which in a few left the potential's cell as it was.", "In our tests the cohesive energies of 22 transition metals missed by 0.4 eV per atom on average, and a compound carries its elements' errors in proportion.", "The states at the Fermi level are averaged over about 0.1 eV.", "Our list of phases has no other structure of this formula, so none was compared."], "structure": {"cell": {"a": 3.22, "c": 7.444}, "sites": [["Y", "1a", 0, 0, 0], ["Zr", "1b", 0, 0, 0.5], ["B", "4h", "1/3", "2/3", 0.2649]], "relaxed_in": "r²SCAN", "before_relaxation": {"source": "a calculated one, made by putting other elements into a structure from the Materials Project or the Crystallography Open Database and relaxing it with the learned potential PET-OMat", "space_group": "P6/mmm", "cell": {"a": 3.219, "c": 7.433}, "sites": [["Y", "1a", 0, 0, 0], ["Zr", "1b", 0, 0, 0.5], ["B", "4h", "1/3", "2/3", 0.2646]]}}, "values": {"formation_energy_eV_per_atom": -0.852, "energy_above_hull_meV_per_atom": 0, "cohesive_energy_eV_per_atom": 6.61, "band_gap_eV": 0.0, "states_at_fermi_level_per_eV_per_atom": 0.23, "unenhanced_sommerfeld_coefficient_mJ_per_K2_per_mol_of_atoms": 0.53, "density_g_per_cm3": 5.55, "volume_Å3_per_atom": 11.14, "magnetic_order": "none", "dimensions_of_bonding": 3, "is_polar": false, "nearest_neighbours_Å": {"B–B": 1.86, "Zr–B": 2.55, "Y–B": 2.71}, "neighbours": {"Y": "12 B at 2.71 Å, 6 Y at 3.22 Å and 2 Zr at 3.72 Å", "Zr": "12 B at 2.55 Å, 6 Zr at 3.22 Å and 2 Y at 3.72 Å", "B": "3 B at 1.86 Å, 3 Zr at 2.55 Å and 3 Y at 2.71 Å"}, "lowest_mixture_of_other_formulas": [{"formula": "YB2", "space_group": "P6/mmm", "share_of_atoms": 0.5, "formation_energy_eV_per_atom": -0.629, "structure_is_from": "the Materials Project"}, {"formula": "ZrB2", "space_group": "P6/mmm", "share_of_atoms": 0.5, "formation_energy_eV_per_atom": -1.063, "structure_is_from": "the Materials Project"}], "energy_above_that_mixture_meV_per_atom": -6}, "notes_on_the_results": {"notes": ["The formation energy is relative to hcp Y (ferromagnetic in r²SCAN, unlike the real metal; the moments lower it by about 40 meV per atom), ω-Zr (lower in r²SCAN than its usual form) and α-rhombohedral B.", "The relaxed crystal is itself among the listed phases, one from OQMD.", "No lower state came from starting with parallel or opposed spins."]}, "run_times": {"relaxation_and_ground_state": ["The learned potential PET-MAD, first guess at the structure, which DFT may not use (6 atoms): 11 s on 4 vCPUs (Intel Xeon).", "r²SCAN single point, 10 runs: from 5 s (6 atoms, 605 k-points, light settings) to 11 s (12 atoms, 363 k-points, spin-polarised, light settings) on 4 vCPUs (AMD EPYC), summing to 72 s.", "r²SCAN single point, 2 runs (12 atoms, spin-polarised, light settings): 7 s (360 k-points) and 26 s (432 k-points) on 16 vCPUs (AMD EPYC).", "r²SCAN relaxation, 2 runs (6 atoms): 9 s (720 k-points, 5 steps) and 11 s (1,575 k-points, 4 steps) on 4 vCPUs (AMD EPYC).", "r²SCAN single point with band energies (6 atoms, 864 k-points, bands at 238 k-points): 15 s on 4 vCPUs (AMD EPYC).", "Together these used 17 vCPU-minutes."]}}